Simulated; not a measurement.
{"formula": "V3Rh2Pd3", "space_group": "Immm", "property": "magnetocrystalline anisotropy and orbital moments", "method": {"name": "r²SCAN with spin–orbit coupling, in the projected form, by second variation, summed by tetrahedra, without the spins' canting", "program": "dft", "known_error": "On 20 ferromagnetic metals in our tests, given their measured structures and orders, it had the measured easy direction for 16 and the anisotropy constant within a factor of two for 10, but another order can reverse its sign. r²SCAN has no unique form for spins that can tilt. On 60 random magnets with small cells, in the DFT code but with smearing, older PAW data and coarser k-meshes, the spin–orbit part in its multicollinear form, which we trust less, differed from the projected form's by a median of 21%, and had the other sign for 6."}, "notes": ["The anisotropy is for 0 K, and includes the dipolar energy. We haven't tested the orbital moments against measurements.", "The remaining notes are on the crystal's structure and ground state.", "r²SCAN can give a metal moments that are too large, or that the real one lacks, and can choose the wrong order.", "r²SCAN's large moments on V made several metals' volumes over 5% too large in our tests."], "values": {"anisotropy_constant_MJ_per_m3": 0.37, "anisotropy_energy_meV_per_magnetic_atom": 0.089, "easy_axis": "[0.94 1 −0.06]", "hard_axis": "[1 −0.95 −0.05]", "direction_is_clear_of_the_k_point_error": true, "orbital_moments_μB": {"spins along [0.94 1 −0.06]": {"V1": -0.004, "V2": -0.002, "Rh": 0.003, "Pd2": 0.0}, "spins along [0.91 0.07 1]": {"V1": 0.003, "V2": -0.003, "Rh": 0.002, "Pd2": 0.003}}}, "structure": {"cell": {"a": 3.816, "b": 3.891, "c": 15.29}, "sites": [["V", "2a", 0, 0, 0], ["V", "4j", 0.5, 0, 0.3616], ["Rh", "4i", 0, 0, 0.2514], ["Pd", "2c", 0.5, 0.5, 0], ["Pd", "4j", 0.5, 0, 0.1216]], "relaxed_in": "r²SCAN", "starting_structure": "a calculated one from the Alexandria database"}, "ground_state": {"method": "r²SCAN", "program": "dft", "energy_above_hull_meV_per_atom": 81, "magnetic_order": "antiferromagnetic"}, "notes_on_the_results": {"notes": ["In the calculated order, spins are opposed in half of the V1–V2 pairs at 2.88 Å and in all of the V1–V1 pairs at 3.82 Å. An element's sites are numbered as they come in the structure. The real crystal's pattern can be another.", "Spin–orbit coupling is added to the collinear state by second variation. In r²SCAN the spin moments within atomic spheres are V1 ±1.90, V2 ±1.06, Rh ±0.04, Pd2 ±0.04 μB.", "The easiest direction is [0.94 1 −0.06]. Spins along [0.91 0.07 1] cost 0.089 meV per magnetic atom more, and along [1 −0.95 −0.05], the hardest, 0.168. The barrier between the first two is K = 0.375 MJ/m³, to within about 0.016 from the k-points and how they are summed. The order has less symmetry than the crystal, and this is for the domain whose spins are reversed by the shortest step along [1 −1 1] and kept by that along [111].", "In meV per magnetic atom, the energy along [0.91 0.07 1] less that along [0.94 1 −0.06] is made of +0.098 from spin–orbit coupling in second variation with smearing, −0.002 from removing the smearing and −0.008 from the dipolar fields between the atoms (without a sample's shape). Half the change in each element's spin–orbit energy is V −0.009, Rh +0.088, Pd +0.019. That splits what two elements cause together equally between them, and would add up to the first part if second order were exact.", "Orbital moments are means over a site's atoms, projected on orthogonalised (Löwdin) atomic orbitals, in second variation, and positive where parallel to the atom's spin.", "The dipolar part is summed over the spin density of the run without spin–orbit coupling. It leaves out each atom's field on itself, taking an atom to be all the points that lie nearest to it.", "In its projected form, r²SCAN sees the spin density only along the direction that is being tested, so a tilt of the spins away from that direction has no exchange field. Symmetry lets the spins cant when they lie along some of these directions. The projected form leaves out the energy of that canting, which can exceed the whole anisotropy, and reverse its sign.", "The finest k-mesh has 1,568 points. The directions' energies are summed on it by tetrahedra, which have no smearing but converge more slowly with the k-mesh. The density, the spin and orbital moments and the elements' shares have a Gaussian smearing of 0.1 eV. The PAW data and the cutoff, of 495 eV, are the defaults of the DFT code."]}, "run_times": {"this_property": ["r²SCAN single point (16 atoms, 196 k-points, spin-polarised): 22 s on 16 vCPUs (Intel Xeon).", "NumPy and SciPy, dipolar sum over the spin density: 3 s on 16 vCPUs (Intel Xeon).", "r²SCAN single point with force-theorem magnetic anisotropy, continued from the converged state (16 atoms, 196 k-points, 1,568-point k-mesh for the non-self-consistent bands, spin-polarised): 9.3 min on 16 vCPUs (Intel Xeon).", "Together these used 2.6 vCPU-hours."]}}